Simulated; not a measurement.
{"series": "Core levels after adsorption of MoO2Cl2 on monoclinic HfO₂(001)", "what_changes": "how the surface is ended", "about": "These values are gathered from the members' own records, and the series may have further members that aren't given here. A pair of members is compared in the methods that have both. The methods disagree on it if two put it in opposite orders, each by more than any stated margin, and it's otherwise too close to tell if one is within that margin. Signs are counted likewise. A percentage is null where the mean size is within the margin. Agreement between methods doesn't show that they're right.", "quantities": [{"quantity": "Mo 3d5/2 binding energy from the clean face's vacuum level, in eV", "methods_and_checks": ["Plane-wave PAW DFT in VASP 6.6.1, as the difference of total energies with and without a core hole, corrected on a surface for the hole's periodic images. Each functional takes the same structure, which r²SCAN+rVV10 in our DFT code relaxed, mostly from a learned potential's proposal. Each element's binding energies are tied to one measured line, so the functionals' agreement on their size shows little, and it's their changes between members that test them. The runs have a frozen core, and on our test molecules r²SCAN's 2p shifts of Al, Si, P and S were on average 6 to 7% larger than all-electron PySCF's, by up to 0.6 eV, and some metals' were off by as large a share or more. A small shift whose initial- and final-state parts nearly cancel can be off by a larger one. A member with unlike atoms of an element gives the sort that its note names. Unless the quantity names an element, that atom can be of another element from one member to the next, as the one that binds comes first. Outside metals each face has its own zero, its vacuum level, so a change of binding energy between faces includes that of their potentials, and spectra wouldn't show it as it stands. Members can differ in their site and coverage, and their own records have the known errors."], "members": [{"member": "bare monoclinic HfO₂(001)", "note": "3d5/2 of Mo in MoO2Cl2, bonded to 2 O and 2 Cl, and to 2 O of the surface; its own record has a doubt; its sort is unchecked against measurements. Its energy was slow to settle, probably as electrons drifted into a level that the hole pulls down, so every functional's value may include some or all of that transfer.", "r²SCAN": 238.09, "HSE06": 238.87, "PBEsol": 237.56}, {"member": "fluorinated monoclinic HfO₂(001), with 7.6 bridging F per nm²", "note": "3d5/2 of Mo in MoO2Cl2, bonded to 2 O and 2 Cl, and to O of the surface; its own record has a doubt; its sort is unchecked against measurements. Its energy was slow to settle, probably as electrons drifted into a level that the hole pulls down, so every functional's value may include some or all of that transfer.", "HSE06": 239.49, "PBEsol": 238.12}, {"member": "aminated monoclinic HfO₂(001), with 3.8 bridging NH₂ and 3.8 bridging OH per nm²", "note": "3d5/2 of Mo in MoO2Cl2, bonded to 2 O and 2 Cl, and to O of the surface; its own record has a doubt; its sort is unchecked against measurements. Its energy was slow to settle, probably as electrons drifted into a level that the hole pulls down, so every functional's value may include some or all of that transfer.", "r²SCAN": 236.88, "HSE06": 237.63, "PBEsol": 236.34}, {"member": "hydroxylated monoclinic HfO₂(001), with 7.6 bridging OH per nm²", "note": "3d5/2 of Mo in MoO2Cl2, bonded to 2 O and 2 Cl, and to O of the surface; its own record has a doubt; its sort is unchecked against measurements. Its energy was slow to settle, probably as electrons drifted into a level that the hole pulls down, so every functional's value may include some or all of that transfer.", "r²SCAN": 237.91, "HSE06": 238.73, "PBEsol": 237.37}]}, {"quantity": "shift from free MoO2Cl2's Mo bonded to 2 O and 2 Cl, in eV", "methods_and_checks": ["Plane-wave PAW DFT in VASP 6.6.1, as the difference of total energies with and without a core hole, corrected on a surface for the hole's periodic images. Each functional takes the same structure, which r²SCAN+rVV10 in our DFT code relaxed, mostly from a learned potential's proposal. Each element's binding energies are tied to one measured line, so the functionals' agreement on their size shows little, and it's their changes between members that test them. The runs have a frozen core, and on our test molecules r²SCAN's 2p shifts of Al, Si, P and S were on average 6 to 7% larger than all-electron PySCF's, by up to 0.6 eV, and some metals' were off by as large a share or more. A small shift whose initial- and final-state parts nearly cancel can be off by a larger one. A member with unlike atoms of an element gives the sort that its note names. Unless the quantity names an element, that atom can be of another element from one member to the next, as the one that binds comes first. Outside metals each face has its own zero, its vacuum level, so a change of binding energy between faces includes that of their potentials, and spectra wouldn't show it as it stands. Members can differ in their site and coverage, and their own records have the known errors."], "members": [{"member": "bare monoclinic HfO₂(001)", "note": "3d5/2 of Mo in MoO2Cl2, bonded to 2 O and 2 Cl, and to 2 O of the surface; counted from free MoO2Cl2's Mo bonded to 2 O and 2 Cl; its own record has a doubt; its sort is unchecked against measurements. Its energy was slow to settle, probably as electrons drifted into a level that the hole pulls down, so every functional's value may include some or all of that transfer.", "r²SCAN": -1.53, "HSE06": -1.4, "PBEsol": -1.58}, {"member": "fluorinated monoclinic HfO₂(001), with 7.6 bridging F per nm²", "note": "3d5/2 of Mo in MoO2Cl2, bonded to 2 O and 2 Cl, and to O of the surface; counted from free MoO2Cl2's Mo bonded to 2 O and 2 Cl; its own record has a doubt; its sort is unchecked against measurements. Its energy was slow to settle, probably as electrons drifted into a level that the hole pulls down, so every functional's value may include some or all of that transfer.", "HSE06": -0.78, "PBEsol": -1.02}, {"member": "aminated monoclinic HfO₂(001), with 3.8 bridging NH₂ and 3.8 bridging OH per nm²", "note": "3d5/2 of Mo in MoO2Cl2, bonded to 2 O and 2 Cl, and to O of the surface; counted from free MoO2Cl2's Mo bonded to 2 O and 2 Cl; its own record has a doubt; its sort is unchecked against measurements. Its energy was slow to settle, probably as electrons drifted into a level that the hole pulls down, so every functional's value may include some or all of that transfer.", "r²SCAN": -2.74, "HSE06": -2.65, "PBEsol": -2.8}, {"member": "hydroxylated monoclinic HfO₂(001), with 7.6 bridging OH per nm²", "note": "3d5/2 of Mo in MoO2Cl2, bonded to 2 O and 2 Cl, and to O of the surface; counted from free MoO2Cl2's Mo bonded to 2 O and 2 Cl; its own record has a doubt; its sort is unchecked against measurements. Its energy was slow to settle, probably as electrons drifted into a level that the hole pulls down, so every functional's value may include some or all of that transfer.", "r²SCAN": -1.7, "HSE06": -1.54, "PBEsol": -1.77}]}, {"quantity": "Cl 2p3/2 binding energy from the clean face's vacuum level, in eV", "methods_and_checks": ["Plane-wave PAW DFT in VASP 6.6.1, as the difference of total energies with and without a core hole, corrected on a surface for the hole's periodic images. Each functional takes the same structure, which r²SCAN+rVV10 in our DFT code relaxed, mostly from a learned potential's proposal. Each element's binding energies are tied to one measured line, so the functionals' agreement on their size shows little, and it's their changes between members that test them. The runs have a frozen core, and on our test molecules r²SCAN's 2p shifts of Al, Si, P and S were on average 6 to 7% larger than all-electron PySCF's, by up to 0.6 eV, and some metals' were off by as large a share or more. A small shift whose initial- and final-state parts nearly cancel can be off by a larger one. A member with unlike atoms of an element gives the sort that its note names. Unless the quantity names an element, that atom can be of another element from one member to the next, as the one that binds comes first. Outside metals each face has its own zero, its vacuum level, so a change of binding energy between faces includes that of their potentials, and spectra wouldn't show it as it stands. Members can differ in their site and coverage, and their own records have the known errors."], "members": [{"member": "bare monoclinic HfO₂(001)", "note": "2p3/2 of Cl in MoO2Cl2, bonded to Mo, and to Hf of the surface; its own record has a doubt; its sort is unchecked against measurements", "r²SCAN": 203.81, "HSE06": 203.85, "PBEsol": 203.89}, {"member": "fluorinated monoclinic HfO₂(001), with 7.6 bridging F per nm²", "note": "2p3/2 of Cl in MoO2Cl2, bonded to Mo, and to Hf of the surface; its own record has a doubt; its sort is unchecked against measurements", "r²SCAN": 204.41, "HSE06": 204.51, "PBEsol": 204.43}, {"member": "aminated monoclinic HfO₂(001), with 3.8 bridging NH₂ and 3.8 bridging OH per nm²", "note": "2p3/2 of Cl in MoO2Cl2, bonded to Mo, and to Hf of the surface; its sort is unchecked against measurements", "r²SCAN": 202.79, "HSE06": 202.82, "PBEsol": 202.82}, {"member": "hydroxylated monoclinic HfO₂(001), with 7.6 bridging OH per nm²", "note": "2p3/2 of Cl in MoO2Cl2, bonded to Mo, and to Hf of the surface; its sort is unchecked against measurements", "r²SCAN": 203.51, "HSE06": 203.56, "PBEsol": 203.55}], "agreement": {"margin": 0.1, "all methods": {"on_each_member's_sign": {"agree": 4, "disagree": 0}, "on_each_pair's_order": {"agree": 6, "disagree": 0}}, "HSE06 against r²SCAN": {"on_each_member's_sign": {"agree": 4, "disagree": 0}, "on_each_pair's_order": {"agree": 6, "disagree": 0}, "mean_difference": 0.055, "mean_absolute_difference_as_percent_of_the_mean_size": 0.0, "mean_absolute_difference_in_changes_between_members_as_percent_of_their_mean_size": 4.3}, "PBEsol against r²SCAN": {"on_each_member's_sign": {"agree": 4, "disagree": 0}, "on_each_pair's_order": {"agree": 6, "disagree": 0}, "mean_difference": 0.0425, "mean_absolute_difference_as_percent_of_the_mean_size": 0.0, "mean_absolute_difference_in_changes_between_members_as_percent_of_their_mean_size": 3.7}}}, {"quantity": "shift from free MoO2Cl2's Cl bonded to Mo, in eV", "methods_and_checks": ["Plane-wave PAW DFT in VASP 6.6.1, as the difference of total energies with and without a core hole, corrected on a surface for the hole's periodic images. Each functional takes the same structure, which r²SCAN+rVV10 in our DFT code relaxed, mostly from a learned potential's proposal. Each element's binding energies are tied to one measured line, so the functionals' agreement on their size shows little, and it's their changes between members that test them. The runs have a frozen core, and on our test molecules r²SCAN's 2p shifts of Al, Si, P and S were on average 6 to 7% larger than all-electron PySCF's, by up to 0.6 eV, and some metals' were off by as large a share or more. A small shift whose initial- and final-state parts nearly cancel can be off by a larger one. A member with unlike atoms of an element gives the sort that its note names. Unless the quantity names an element, that atom can be of another element from one member to the next, as the one that binds comes first. Outside metals each face has its own zero, its vacuum level, so a change of binding energy between faces includes that of their potentials, and spectra wouldn't show it as it stands. Members can differ in their site and coverage, and their own records have the known errors."], "members": [{"member": "bare monoclinic HfO₂(001)", "note": "2p3/2 of Cl in MoO2Cl2, bonded to Mo, and to Hf of the surface; counted from free MoO2Cl2's Cl bonded to Mo; its own record has a doubt; its sort is unchecked against measurements", "r²SCAN": -2.73, "HSE06": -2.73, "PBEsol": -2.67}, {"member": "fluorinated monoclinic HfO₂(001), with 7.6 bridging F per nm²", "note": "2p3/2 of Cl in MoO2Cl2, bonded to Mo, and to Hf of the surface; counted from free MoO2Cl2's Cl bonded to Mo; its own record has a doubt; its sort is unchecked against measurements", "r²SCAN": -2.13, "HSE06": -2.08, "PBEsol": -2.14}, {"member": "aminated monoclinic HfO₂(001), with 3.8 bridging NH₂ and 3.8 bridging OH per nm²", "note": "2p3/2 of Cl in MoO2Cl2, bonded to Mo, and to Hf of the surface; counted from free MoO2Cl2's Cl bonded to Mo; its sort is unchecked against measurements", "r²SCAN": -3.76, "HSE06": -3.77, "PBEsol": -3.75}, {"member": "hydroxylated monoclinic HfO₂(001), with 7.6 bridging OH per nm²", "note": "2p3/2 of Cl in MoO2Cl2, bonded to Mo, and to Hf of the surface; counted from free MoO2Cl2's Cl bonded to Mo; its sort is unchecked against measurements", "r²SCAN": -3.03, "HSE06": -3.03, "PBEsol": -3.02}], "agreement": {"margin": 0.1, "all methods": {"on_each_member's_sign": {"agree": 4, "disagree": 0}, "on_each_pair's_order": {"agree": 6, "disagree": 0}}, "HSE06 against r²SCAN": {"on_each_member's_sign": {"agree": 4, "disagree": 0}, "on_each_pair's_order": {"agree": 6, "disagree": 0}, "mean_difference": 0.01, "mean_absolute_difference_as_percent_of_the_mean_size": 0.5, "mean_absolute_difference_in_changes_between_members_as_percent_of_their_mean_size": 3.5}, "PBEsol against r²SCAN": {"on_each_member's_sign": {"agree": 4, "disagree": 0}, "on_each_pair's_order": {"agree": 6, "disagree": 0}, "mean_difference": 0.0175, "mean_absolute_difference_as_percent_of_the_mean_size": 0.8, "mean_absolute_difference_in_changes_between_members_as_percent_of_their_mean_size": 4.0}}}, {"quantity": "O 1s binding energy from the clean face's vacuum level, in eV", "methods_and_checks": ["Plane-wave PAW DFT in VASP 6.6.1, as the difference of total energies with and without a core hole, corrected on a surface for the hole's periodic images. Each functional takes the same structure, which r²SCAN+rVV10 in our DFT code relaxed, mostly from a learned potential's proposal. Each element's binding energies are tied to one measured line, so the functionals' agreement on their size shows little, and it's their changes between members that test them. The runs have a frozen core, and on our test molecules r²SCAN's 2p shifts of Al, Si, P and S were on average 6 to 7% larger than all-electron PySCF's, by up to 0.6 eV, and some metals' were off by as large a share or more. A small shift whose initial- and final-state parts nearly cancel can be off by a larger one. A member with unlike atoms of an element gives the sort that its note names. Unless the quantity names an element, that atom can be of another element from one member to the next, as the one that binds comes first. Outside metals each face has its own zero, its vacuum level, so a change of binding energy between faces includes that of their potentials, and spectra wouldn't show it as it stands. Members can differ in their site and coverage, and their own records have the known errors."], "members": [{"member": "bare monoclinic HfO₂(001)", "note": "1s of O in MoO2Cl2, bonded to Mo, and to Hf of the surface; its own record has a doubt; its sort is unchecked against measurements", "r²SCAN": 536.39, "HSE06": 536.38, "PBEsol": 536.47}, {"member": "fluorinated monoclinic HfO₂(001), with 7.6 bridging F per nm²", "note": "1s of O in MoO2Cl2, bonded to Mo, and to Hf of the surface; its own record has a doubt; its sort is unchecked against measurements", "r²SCAN": 536.9, "HSE06": 536.96, "PBEsol": 536.95}, {"member": "aminated monoclinic HfO₂(001), with 3.8 bridging NH₂ and 3.8 bridging OH per nm²", "note": "1s of O in MoO2Cl2, bonded to Mo; its sort is unchecked against measurements", "r²SCAN": 535.31, "HSE06": 535.35, "PBEsol": 535.35}, {"member": "hydroxylated monoclinic HfO₂(001), with 7.6 bridging OH per nm²", "note": "1s of O in MoO2Cl2, bonded to Mo, and to Hf of the surface; its sort is unchecked against measurements", "r²SCAN": 536.12, "HSE06": 536.18, "PBEsol": 536.18}], "agreement": {"margin": 0.1, "all methods": {"on_each_member's_sign": {"agree": 4, "disagree": 0}, "on_each_pair's_order": {"agree": 6, "disagree": 0}}, "HSE06 against r²SCAN": {"on_each_member's_sign": {"agree": 4, "disagree": 0}, "on_each_pair's_order": {"agree": 6, "disagree": 0}, "mean_difference": 0.0375, "mean_absolute_difference_as_percent_of_the_mean_size": 0.0, "mean_absolute_difference_in_changes_between_members_as_percent_of_their_mean_size": 4.6}, "PBEsol against r²SCAN": {"on_each_member's_sign": {"agree": 4, "disagree": 0}, "on_each_pair's_order": {"agree": 6, "disagree": 0}, "mean_difference": 0.0575, "mean_absolute_difference_as_percent_of_the_mean_size": 0.0, "mean_absolute_difference_in_changes_between_members_as_percent_of_their_mean_size": 2.6}}}, {"quantity": "shift from free MoO2Cl2's O bonded to Mo, in eV", "methods_and_checks": ["Plane-wave PAW DFT in VASP 6.6.1, as the difference of total energies with and without a core hole, corrected on a surface for the hole's periodic images. Each functional takes the same structure, which r²SCAN+rVV10 in our DFT code relaxed, mostly from a learned potential's proposal. Each element's binding energies are tied to one measured line, so the functionals' agreement on their size shows little, and it's their changes between members that test them. The runs have a frozen core, and on our test molecules r²SCAN's 2p shifts of Al, Si, P and S were on average 6 to 7% larger than all-electron PySCF's, by up to 0.6 eV, and some metals' were off by as large a share or more. A small shift whose initial- and final-state parts nearly cancel can be off by a larger one. A member with unlike atoms of an element gives the sort that its note names. Unless the quantity names an element, that atom can be of another element from one member to the next, as the one that binds comes first. Outside metals each face has its own zero, its vacuum level, so a change of binding energy between faces includes that of their potentials, and spectra wouldn't show it as it stands. Members can differ in their site and coverage, and their own records have the known errors."], "members": [{"member": "bare monoclinic HfO₂(001)", "note": "1s of O in MoO2Cl2, bonded to Mo, and to Hf of the surface; counted from free MoO2Cl2's O bonded to Mo; its own record has a doubt; its sort is unchecked against measurements", "r²SCAN": -2.01, "HSE06": -2.06, "PBEsol": -2.0}, {"member": "fluorinated monoclinic HfO₂(001), with 7.6 bridging F per nm²", "note": "1s of O in MoO2Cl2, bonded to Mo, and to Hf of the surface; counted from free MoO2Cl2's O bonded to Mo; its own record has a doubt; its sort is unchecked against measurements", "r²SCAN": -1.49, "HSE06": -1.48, "PBEsol": -1.52}, {"member": "aminated monoclinic HfO₂(001), with 3.8 bridging NH₂ and 3.8 bridging OH per nm²", "note": "1s of O in MoO2Cl2, bonded to Mo; counted from free MoO2Cl2's O bonded to Mo; its sort is unchecked against measurements", "r²SCAN": -3.08, "HSE06": -3.09, "PBEsol": -3.11}, {"member": "hydroxylated monoclinic HfO₂(001), with 7.6 bridging OH per nm²", "note": "1s of O in MoO2Cl2, bonded to Mo, and to Hf of the surface; counted from free MoO2Cl2's O bonded to Mo; its sort is unchecked against measurements", "r²SCAN": -2.27, "HSE06": -2.26, "PBEsol": -2.29}], "agreement": {"margin": 0.1, "all methods": {"on_each_member's_sign": {"agree": 4, "disagree": 0}, "on_each_pair's_order": {"agree": 6, "disagree": 0}}, "HSE06 against r²SCAN": {"on_each_member's_sign": {"agree": 4, "disagree": 0}, "on_each_pair's_order": {"agree": 6, "disagree": 0}, "mean_difference": -0.01, "mean_absolute_difference_as_percent_of_the_mean_size": 0.9, "mean_absolute_difference_in_changes_between_members_as_percent_of_their_mean_size": 4.0}, "PBEsol against r²SCAN": {"on_each_member's_sign": {"agree": 4, "disagree": 0}, "on_each_pair's_order": {"agree": 6, "disagree": 0}, "mean_difference": -0.0175, "mean_absolute_difference_as_percent_of_the_mean_size": 1.0, "mean_absolute_difference_in_changes_between_members_as_percent_of_their_mean_size": 2.6}}}, {"quantity": "shift from the substrate's own line, of a surface atom that the species has changed, in eV", "methods_and_checks": ["Plane-wave PAW DFT in VASP 6.6.1, as the difference of total energies with and without a core hole, corrected on a surface for the hole's periodic images. Each functional takes the same structure, which r²SCAN+rVV10 in our DFT code relaxed, mostly from a learned potential's proposal. Each element's binding energies are tied to one measured line, so the functionals' agreement on their size shows little, and it's their changes between members that test them. The runs have a frozen core, and on our test molecules r²SCAN's 2p shifts of Al, Si, P and S were on average 6 to 7% larger than all-electron PySCF's, by up to 0.6 eV, and some metals' were off by as large a share or more. A small shift whose initial- and final-state parts nearly cancel can be off by a larger one. A member with unlike atoms of an element gives the sort that its note names. Unless the quantity names an element, that atom can be of another element from one member to the next, as the one that binds comes first. Outside metals each face has its own zero, its vacuum level, so a change of binding energy between faces includes that of their potentials, and spectra wouldn't show it as it stands. Members can differ in their site and coverage, and their own records have the known errors."], "members": [{"member": "bare monoclinic HfO₂(001)", "note": "4f7/2 of surface Hf bonded to 4 O, and to O of the species; its own record has a doubt; its sort is unchecked against measurements", "r²SCAN": -0.13, "HSE06": -0.12, "PBEsol": -0.1}, {"member": "fluorinated monoclinic HfO₂(001), with 7.6 bridging F per nm²", "note": "4f7/2 of surface Hf bonded to 4 O and 2 F, and to O of the species; its own record has a doubt; its sort is unchecked against measurements", "r²SCAN": 0.09, "HSE06": 0.1, "PBEsol": 0.09}, {"member": "aminated monoclinic HfO₂(001), with 3.8 bridging NH₂ and 3.8 bridging OH per nm²", "note": "4f7/2 of surface Hf bonded to 5 O and N, and to Cl of the species; its sort is unchecked against measurements", "r²SCAN": 0.04, "HSE06": 0.06, "PBEsol": 0.02}, {"member": "hydroxylated monoclinic HfO₂(001), with 7.6 bridging OH per nm²", "note": "4f7/2 of surface Hf bonded to 6 O, and to O of the species; its sort is unchecked against measurements", "r²SCAN": 0.38, "HSE06": 0.4, "PBEsol": 0.36}], "agreement": {"margin": 0.1, "all methods": {"on_each_member's_sign": {"agree": 1, "disagree": 0, "too_close_to_tell": 3}, "on_each_pair's_order": {"agree": 5, "disagree": 0, "too_close_to_tell": 1}}, "HSE06 against r²SCAN": {"on_each_member's_sign": {"agree": 2, "disagree": 0, "too_close_to_tell": 2}, "on_each_pair's_order": {"agree": 5, "disagree": 0, "too_close_to_tell": 1}, "mean_difference": 0.015, "mean_absolute_difference_as_percent_of_the_mean_size": 9.4, "mean_absolute_difference_in_changes_between_members_as_percent_of_their_mean_size": 2.5}, "PBEsol against r²SCAN": {"on_each_member's_sign": {"agree": 1, "disagree": 0, "too_close_to_tell": 3}, "on_each_pair's_order": {"agree": 5, "disagree": 0, "too_close_to_tell": 1}, "mean_difference": -0.0025, "mean_absolute_difference_as_percent_of_the_mean_size": 10.9, "mean_absolute_difference_in_changes_between_members_as_percent_of_their_mean_size": 10.8}}}]}